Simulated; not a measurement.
{"formula": "Cu6IrO8Br", "space_group": "Fm-3m", "property": "band gap", "method": {"name": "HSE06, without phonons or spin–orbit coupling, but for the values that name the coupling", "program": "dft", "known_error": "In our tests on nine magnetic oxides of copper, HSE06's gap was always wider than the measured one, by 1.4 eV on average."}, "notes": ["Whether the gap is direct is judged in the zone of the magnetic cell, which is twice as large as the crystal's primitive cell and folds its bands.", "That is with the moments along c, and is only an estimate, since a magnet's band edges may be other states in the two methods.", "The remaining notes are on the crystal's structure and ground state.", "r²SCAN can choose the wrong magnetic order, or give one to a crystal that really has none."], "caution": "The crystal's structure or ground state is in some doubt; see the notes after the results.", "values": {"band_gap_eV": 2.46, "gap_type": "direct", "least_direct_gap_eV": 2.46, "band_gap_with_spin_orbit_eV": 2.44, "sizes_of_the_largest_moments_within_atomic_spheres_μB": {"Cu": 0.72}}, "structure": {"cell": {"a": 9.066}, "sites": [["Cu", "24d", 0, 0.25, 0.25], ["Ir", "4a", 0, 0, 0], ["O", "32f", 0.1351, 0.1351, 0.1351], ["Br", "4b", 0.5, 0.5, 0.5]], "relaxed_in": "r²SCAN", "starting_structure": "a calculated one, made by putting other elements into a structure from the Materials Project or the Crystallography Open Database and relaxing it with the learned potential PET-OMat"}, "ground_state": {"method": "r²SCAN", "program": "dft", "energy_above_hull_meV_per_atom": 0, "band_gap_eV": 0.43, "band_gap_with_spin_orbit_eV": 0.41, "magnetic_order": "antiferromagnetic"}, "notes_on_the_results": {"notes": ["The gap with spin–orbit coupling is HSE06's, less the 0.02 eV that the coupling takes from the gap in r²SCAN on this structure.", "The coupling changes the ground state's gap by at most a third, and on average narrows its direct gaps by under a third of the least one, so the bands are taken not to be inverted by it.", "The remaining notes are on the crystal's structure and ground state.", "In its magnetic order, a distortion shifts atoms by up to 0.04 Å, which is averaged out in the structure that is given.", "The ground state's band edges weren't searched for again with spin–orbit coupling, so its gap with that may be too wide."]}, "run_times": {"this_property": ["HSE06 single point with band energies (32 atoms, 32 k-points, bands at 4 k-points, spin-polarised): 2.9 min on 32 vCPUs (Intel Xeon)."]}}